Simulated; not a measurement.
{"formula": "TlNpTaO6", "space_group": "Imma", "property": "orbital make-up of the electronic states", "method": {"name": "r²SCAN+U (U = 1 eV on Np), with Löwdin's projections of the states", "program": "dft", "known_error": "We haven't tested it with a U on an f shell, and without a U another choice of orbitals often changes a share by 10 to 60% of itself, and typically moves a centre by 0.1 eV, or by 0.3 for an early metal's d and 0.7 for a metal's p."}, "notes": ["The DFT code projects the states on free atoms' orbitals, made orthogonal by Löwdin's method, and our own script averages over energy, so counts and shares are approximate.", "A shell's centre is the mean energy of the middle 80% of its filled states, over all its element's atoms, and its marks are the means around their 10% and 90% points. Its count includes its share of the bonds, so a formally empty shell has one too.", "What a shell has below the lowest energy that is counted, as in the 2s bands of N, O and F, is left out, so its count can be short.", "Energies are from the valence-band top, and states are counted down to −12 eV, or −17 for Tl 6s. A shell may have gaps between its marks, so its centre is a mean and needn't be a level. Weight in a distant band can pull a mark far out, and the centre too.", "The U lowers the filled states of the shell that it acts on and raises the empty ones, so these figures depend on its size.", "In reality the 5f states of Np are much changed by spin–orbit coupling and by correlation, which are left out, so their figures are only a rough guide.", "The shares of the highest filled and the lowest empty state are means over any states that are degenerate with them. Those within 0.3 eV can differ, since a flatter band nearby can outweigh that state.", "The rest of the states lies in shells that aren't named, such as most elements' outer s, or in no orbital, as between the atoms. Most metals' empty p shells aren't projected on, so their neighbours' counts and shares take in part of that weight.", "The d shell of Np is wide enough to take in part of the neighbours' states, so its weight in the filled states can be too high.", "These states are calculated without spin–orbit coupling, which would split Ta 5d and Tl 6p.", "The remaining notes are on the crystal's structure and ground state.", "The ground state's moments on neptunium are the spins alone, without the orbital moments that spin–orbit coupling brings. The real moments on neptunium, and their order, may be quite different, or they may vanish.", "With spin–orbit coupling a gap in r²SCAN+U is usually too narrow, so it needn't be nearer the real one than the gap without.", "r²SCAN+U can choose the wrong magnetic order, or give one to a crystal that really has none."], "caution": "The crystal's structure or ground state is in some doubt; see the notes after the results.", "values": {"filled_shells": {"Tl 6s": {"electrons_per_atom": 1.9, "centre_eV": -3.16, "lower_mark_eV": -4.8, "upper_mark_eV": -1.4}, "Tl 6p": {"electrons_per_atom": 0.3, "centre_eV": -2.59, "lower_mark_eV": -4.5, "upper_mark_eV": -0.9}, "Np 6d": {"electrons_per_atom": 1.6, "centre_eV": -3.37, "lower_mark_eV": -4.8, "upper_mark_eV": -1.6}, "Np 5f": {"electrons_per_atom": 3.5, "centre_eV": -1.51, "lower_mark_eV": -3.2, "upper_mark_eV": -0.4}, "Ta 5d": {"electrons_per_atom": 2.2, "centre_eV": -3.72, "lower_mark_eV": -5.0, "upper_mark_eV": -1.8}, "O 2p": {"electrons_per_atom": 4.7, "centre_eV": -2.21, "lower_mark_eV": -4.4, "upper_mark_eV": -0.6}}, "shares_within_0.3_eV_of_the_valence_band_top_percent": {"O 2p": 87, "Np 5f": 6, "Tl 6s": 1, "the rest": 5}, "shares_within_0.3_eV_of_the_conduction_band_bottom_percent": {"Np 5f": 85, "O 2p": 7, "Ta 5d": 5, "Np 6d": 1, "the rest": 2}, "shares_of_the_highest_filled_state_percent": {"O 2p": 88, "Np 5f": 5, "Tl 6s": 1, "the rest": 5}, "shares_of_the_lowest_empty_state_percent": {"Np 5f": 84, "O 2p": 7, "Ta 5d": 6, "the rest": 4}}, "structure": {"cell": {"a": 7.426, "b": 7.793, "c": 10.687}, "sites": [["Tl", "4e", 0, 0.25, 0.5625], ["Np", "4a", 0, 0, 0], ["Ta", "4c", 0.25, 0.25, 0.25], ["O", "4e", 0, 0.25, 0.3085], ["O", "4e", 0, 0.25, 0.9302], ["O", "16j", 0.1969, 0.0697, 0.1239]], "relaxed_in": "r²SCAN+U (U = 1 eV on Np)", "starting_structure": "a calculated one from the Alexandria database"}, "ground_state": {"method": "r²SCAN+U", "program": "dft", "energy_above_hull_meV_per_atom": 58, "magnetic_order": "antiferromagnetic"}, "notes_on_the_results": {"notes": ["The remaining notes are on the crystal's structure and ground state.", "The electrons with a U may settle in several states, and this is the lowest that a search found in this cell.", "The ground state's band edges weren't searched for again with spin–orbit coupling, so its gap with that may be too wide."]}, "run_times": {"this_property": ["r²SCAN+U single point with density of states (36 atoms, 48 k-points, 336-point k-mesh for the density of states, spin-polarised): 3.5 min on 16 vCPUs (Intel Xeon)."]}}